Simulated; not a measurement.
{"formula": "CaPdIn4", "space_group": "Cmcm", "property": "plasma frequency and Fermi velocity", "method": {"name": "r²SCAN", "program": "The DFT code and BoltzTraP2 26.3.1", "known_error": "In our tests on 28 metals, its plasma frequencies missed the measured ones by 13% in the median and were mostly too high, most of all in the magnets Fe and FeSn, at 1.7 and 2.6 times the measured."}, "notes": ["BoltzTraP2 interpolated the bands from 914 irreducible k-points. The sums over the Fermi surface are at 300 K, without spin–orbit coupling. The plasma frequency is Drude's, unscreened. All electrons are taken to have one mean free path λ, which isn't calculated. Correlations that make electrons heavier are left out."], "values": {"plasma_frequency_eV": 5.24, "rms_fermi_velocity_1e5_m_per_s": 8.93, "resistivity_times_mean_free_path_1e-16_ohm_m2": 16.7, "lowest_plasma_frequency_eV": 4.45, "highest_plasma_frequency_eV": 6.02, "resistivity_times_mean_free_path_along_best_axis_1e-16_ohm_m2": 13.2, "resistivity_times_mean_free_path_along_worst_axis_1e-16_ohm_m2": 21.1}, "structure": {"cell": {"a": 4.475, "b": 16.714, "c": 7.578}, "sites": [["Ca", "4c", 0, 0.3725, 0.25], ["Pd", "4c", 0, 0.7267, 0.25], ["In", "4a", 0, 0, 0], ["In", "4c", 0, 0.5656, 0.25], ["In", "8f", 0, 0.1828, 0.0494]], "relaxed_in": "r²SCAN", "starting_structure": "a calculated one from the Materials Project"}, "ground_state": {"method": "r²SCAN", "program": "dft", "energy_above_hull_meV_per_atom": 11, "magnetic_order": "none"}, "notes_on_the_results": {"notes": ["The plasma frequency is 6.02 eV along a, 5.12 along c and 4.45 along b, with a root mean square of 5.24.", "The resistivity times λ is 13.2 × 10⁻¹⁶ Ω m² along a, 17.7 along c and 21.1 along b, with a harmonic mean of 16.7."]}, "run_times": {"this_property": ["r²SCAN single point with band energies, 7 runs (12 atoms, 162 k-points): from 13 s (bands at 64 k-points) to 65 s (bands at 914 k-points) on 16 vCPUs, summing to 4.3 min.", "BoltzTraP2, band interpolation and Boltzmann transport, 4 runs (12 atoms): from 7 s (6 bands, 64 irreducible k-points) to 11 s (8 bands, 914 irreducible k-points) on 4 vCPUs (Intel Xeon), summing to 34 s.", "Together these used 72 vCPU-minutes."]}}